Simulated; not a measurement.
{"formula": "NiPt2O6", "space_group": "P-31m", "property": "orbital make-up of the electronic states", "method": {"name": "r²SCAN+U (U = 2.4 eV on Ni), with Löwdin's projections of the states", "program": "our DFT code", "known_error": "In our tests on eleven compounds of Cr to Ni, VASP's U, which acts on other orbitals than our DFT code's, gave the d states 1 to 9 points more of the valence edge, in one made the lowest empty state another band's, and moved the d states' centre up by up to 0.4 eV and the anion's p down by up to 0.6 in the five where those were compared, while another choice of orbitals often changes a share by 10 to 60% of itself."}, "notes": ["Our DFT code projects the states on free atoms' orbitals, made orthogonal by Löwdin's method, and our own script averages over energy, so counts and shares are approximate.", "A shell's centre is the mean energy of the middle 80% of its filled states, over all its element's atoms, and its marks are the means around their 10% and 90% points. Its count includes its share of the bonds, so a formally empty shell has one too.", "What a shell has below the lowest energy that is counted, as in the 2s bands of N, O and F, is left out, so its count can be short.", "Energies are from the Fermi level, and states are counted down to −12 eV. A shell may have gaps between its marks, so its centre is a mean and needn't be a level. Weight in a distant band can pull a mark far out, and the centre too.", "The U lowers the filled states of the shell that it acts on and raises the empty ones, so these figures depend on its size.", "Densities of states are of both spins, and are converged to about 5%, except beside narrow peaks and in dips. Those at the Fermi level are averaged over about 0.1 eV, so beside a steep edge they take in its tail.", "The rest of the states lies in shells that aren't named, such as most elements' outer s, or in no orbital, as between the atoms. Most metals' empty p shells aren't projected on, so their neighbours' counts and shares take in part of that weight.", "These states are calculated without spin–orbit coupling, which would split Pt 5d.", "The remaining notes are on the crystal's structure and ground state.", "r²SCAN+U can choose the wrong magnetic order, or give one to a crystal that really has none."], "caution": "The crystal's structure or ground state is in some doubt; see the notes after the results.", "structure": {"cell": {"a": 5.139, "c": 4.208}, "sites": [["Ni", "1a", 0, 0, 0], ["Pt", "2d", "1/3", "2/3", 0.5], ["O", "6k", 0.346, 0, 0.2518]], "relaxed_in": "r²SCAN+U (U = 2.4 eV on Ni)", "starting_structure": "a calculated one from the Alexandria database"}, "values": {"filled_shells": {"Ni 3d": {"electrons_per_atom": 8.1, "centre_eV": -3.25, "lower_mark_eV": -5.8, "upper_mark_eV": -1.6}, "Pt 5d": {"electrons_per_atom": 7.4, "centre_eV": -4.54, "lower_mark_eV": -7.5, "upper_mark_eV": -0.8}, "O 2p": {"electrons_per_atom": 4.8, "centre_eV": -3.96, "lower_mark_eV": -7.3, "upper_mark_eV": -0.8}}, "states_at_the_fermi_level_per_eV_per_atom": 0.32, "mean_states_per_eV_per_atom_in_ranges_from_the_fermi_level": {"−1.5 to 0 eV": 0.65, "−0.3 to 0 eV": 0.3, "0 to 0.3 eV": 0.52, "0 to 1.5 eV": 0.15}, "shares_at_the_fermi_level_percent": {"O 2p": 67, "Pt 5d": 26, "Ni 3d": 4, "the rest": 3}, "states_at_the_fermi_level_per_eV_per_atom_of_its_element": {"Ni 3d": 0.11, "Pt 5d": 0.38, "O 2p": 0.32}}, "ground_state": {"method": "r²SCAN+U", "program": "our DFT code", "energy_above_hull_meV_per_atom": 77, "magnetic_order": "ferromagnetic"}, "notes_on_the_results": {"notes": ["Within 1.5 eV of the Fermi level the density of states, per eV and atom and averaged over about 0.1 eV, is highest (1.02) at −0.55 eV. Within 1.5 eV of the Fermi level it is lowest (0.000) at +1.20 eV.", "The remaining notes are on the crystal's structure and ground state.", "The Ni ions lie on a symmetry axis and, by a rough count from the net moment, may have their d level partly filled. Uniform strains that split it led to no clearly lower state, but no run started from a Jahn–Teller distortion that alternates from ion to ion. So r²SCAN+U could have missed a gap that needs such a distortion, or an order of the orbitals or charges.", "The electrons with a U may settle in several states, and this is the lowest that a search found in this cell.", "The crystal comes out as a metal with its U, which suits insulators: a U favours moments, and an order of charges or orbitals that would open a gap can be missed.", "Spin–orbit coupling takes the ground state's density of states at the Fermi level from 0.32 to 0.40 per eV per atom."]}, "run_times": {"this_property": ["Our DFT code, r²SCAN+U single point with density of states (9 atoms, 576 k-points, 3,600-point k-mesh for the density of states, spin-polarised): 28 s on 16 vCPUs (AMD EPYC)."]}}